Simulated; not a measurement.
{"formula": "MgHgS2", "space_group": "Pna2_1", "property": "dielectric response", "method": {"name": "r²SCAN perturbation theory, at 0 K", "program": "dft", "known_error": "In our tests against measurements, in r²SCAN, electronic permittivities of main-group and closed-shell compounds were typically 4% too high (65 crystals), and static ones under 20 were 4% off (85, mostly measured at room temperature)."}, "notes": ["The indices and the reflectance, at normal incidence, hold well below the gap and above the vibrations, and the polarisability is by Clausius and Mossotti's relation. A single permittivity is a mean over directions, and the single index and the reflectance follow from the mean electronic permittivity. The principal indices are listed lowest first, and the birefringence is their spread.", "Tensors have x along a and y in the plane of a and b, and a Born tensor is that of the atom at its site's listed position, with a row for each direction of the field. An element's sites are numbered in the structure's order.", "The listed frequencies are harmonic, at Γ and transverse, with each degenerate set given once. Stability away from Γ wasn't calculated.", "The static permittivity is for a cell that keeps its shape, so it leaves out any part from a piezoelectric strain.", "The values leave out spin–orbit coupling.", "The remaining notes are on the crystal's structure and ground state.", "The gap in r²SCAN is typically 20 to 30% too narrow, by our tests."], "caution": "Some of these results are doubtful; see the notes after them.", "values": {"static_permittivity": 11.2, "electronic_permittivity": 5.42, "ionic_permittivity": 5.82, "refractive_index": 2.33, "principal_refractive_indices": [2.317, 2.323, 2.345], "birefringence": 0.028, "reflectance_below_the_gap": 0.159, "electronic_polarisability_Å3_per_formula_unit": 13.8, "static_permittivity_tensor": [[11.5, 0, 0], [0, 10.4, 0], [0, 0, 11.9]], "electronic_permittivity_tensor": [[5.37, 0, 0], [0, 5.4, 0], [0, 0, 5.5]], "born_charges_e": [{"site": "Mg", "mean": 1.96, "tensor": [[1.89, 0.31, 0.13], [-0.17, 1.99, 0.27], [-0.15, -0.27, 1.99]]}, {"site": "Hg", "mean": 2.46, "tensor": [[2.47, -0.29, -0.11], [0.17, 2.36, -0.25], [0.14, 0.28, 2.53]]}, {"site": "S1", "mean": -2.22, "tensor": [[-2.31, -0.02, -0.07], [0.13, -2.18, -0.1], [0, -0.07, -2.19]]}, {"site": "S2", "mean": -2.19, "tensor": [[-2.06, 0.03, 0.04], [-0.18, -2.18, 0.04], [0.03, 0.04, -2.33]]}], "infrared_active_frequencies_cm-1": [28, 32, 37, 43, 52, 53, 79, 86, 105, 105, 152, 184, 186, 197, 210, 224, 235, 241, 243, 251, 263, 267, 281, 283, 310, 317, 327, 331, 338, 346, 349, 349, 353], "permittivity_that_each_adds": [0.01, 0.17, 0.27, 0.18, 0.03, 0.0, 0.86, 0.64, 0.12, 0.43, 0.01, 0.33, 0.16, 0.06, 0.0, 0.01, 0.24, 0.44, 0.34, 0.18, 0.0, 0.0, 0.02, 0.02, 0.25, 0.39, 0.0, 0.0, 0.0, 0.17, 0.11, 0.04, 0.3], "other_optical_frequencies_cm-1": [31, 39, 57, 114, 153, 202, 233, 248, 269, 335, 340, 348], "highest_polar_longitudinal_frequency_cm-1": 391}, "structure": {"cell": {"a": 7.107, "b": 8.167, "c": 6.687}, "sites": [["Mg", "4a", 0.0837, 0.1247, 0], ["Hg", "4a", 0.0874, 0.624, 0.0017], ["S", "4a", 0.0745, 0.1175, 0.3661], ["S", "4a", 0.0894, 0.6334, 0.3859]], "relaxed_in": "r²SCAN", "starting_structure": "a calculated one from the Alexandria database"}, "ground_state": {"method": "r²SCAN", "program": "dft", "energy_above_hull_meV_per_atom": 35, "magnetic_order": "none"}, "notes_on_the_results": {"notes": ["The k-mesh may be coarse for the vibrations. It wasn't refined further, since a small error in their forces would change the static permittivity by under 4%.", "Of the 5.82 that the ions add to the mean permittivity, 0.86 comes from the vibration at 79 cm⁻¹ (kinetic energy 42% S, 33% Mg and 25% Hg) and 0.64 from that at 86 cm⁻¹ (45% S, 36% Mg and 20% Hg). The lowest vibration that adds 0.1 or more is at 32 cm⁻¹ (86% Hg and 10% S), and adds 0.17. The polar vibrations' mean frequency, weighted by what each adds and taken over inverse squares, is 85 cm⁻¹.", "The lowest optical vibration's kinetic energy is 93% Hg, and the highest one's 50% Mg and 50% S."]}, "run_times": {"this_property": ["r²SCAN DFPT Γ-point phonons, permittivity and Born charges with their ground state (16 atoms, 48 k-points, 150-point k-mesh for the density and further k-points of its own for the field's response): 1.7 min on 16 vCPUs (AMD EPYC)."]}}